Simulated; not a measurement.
{"formula": "MnFeGa", "space_group": "I4mm", "property": "electric field gradients and quadrupole couplings", "method": {"name": "r²SCAN", "program": "dft", "known_error": "In our tests on 74 crystals, none a known magnet or with a U, 83 quadrupole couplings lay typically 10% from the measured ones, but small ones can be far off, and in four salts with nearly degenerate d orbitals Fe's Mössbauer splittings were mostly 1.6 to 3 times too large."}, "notes": ["The gradients are for atoms at rest. Vzz is the tensor's principal value of largest size. A coupling is the size of eQVzz/h, for the isotope's tabulated quadrupole moment Q (Stone, IAEA, INDC(NDS)-0833, 2021).", "The gradients are those of the magnetic state, whose order, uneven filling of the orbitals or slight distortion can give a site a gradient or an asymmetry that the structure's symmetry forbids. Where it makes a site's atoms differ, the largest is given. An NQR line leaves out the hyperfine field of that order, which would split it.", "The remaining notes are on the crystal's structure and ground state.", "r²SCAN puts the magnetic metals Cr, Fe and Co too low in energy beside many of their compounds, so one that has been made can seem unstable, most of all where that element is among its competing phases.", "r²SCAN can give a metal moments that are too large, or that the real one lacks, and can choose the wrong order.", "r²SCAN's large moments on Mn made several metals' volumes over 5% too large in our tests."], "caution": "Some of these results are doubtful; see the notes after them.", "values": {"sites": {"Mn": {"Vzz_1e21_V_per_m2": -0.14, "asymmetry": 0.0, "isotope": "55Mn", "quadrupole_coupling_size_MHz": 1.15, "highest_NQR_line_MHz": 0.346}, "Fe": {"Vzz_1e21_V_per_m2": 2.21, "asymmetry": 0.0}, "Ga": {"Vzz_1e21_V_per_m2": -2.58, "asymmetry": 0.0, "Vzz_axis": "along c (towards a neighbouring Mn)", "isotope": "69Ga", "quadrupole_coupling_size_MHz": 10.7, "highest_NQR_line_MHz": 5.33}}}, "structure": {"cell": {"a": 3.067, "c": 8.495}, "sites": [["Mn", "2a", 0, 0, 0], ["Fe", "2a", 0, 0, 0.3345], ["Ga", "2a", 0, 0, 0.6767]], "relaxed_in": "r²SCAN", "starting_structure": "a calculated one from the Alexandria database"}, "ground_state": {"method": "r²SCAN", "program": "dft", "energy_above_hull_meV_per_atom": 98, "magnetic_order": "ferromagnetic"}, "notes_on_the_results": {"notes": ["By Löwdin's projections, Ga's p orbital along the axis of Vzz holds 1.02 electrons, and the two across it 0.88 each on average. These counts move charge from anions to cations, so they compare only between sites with like neighbours, and to about 0.03 electron. In our tests an imbalance of under 0.2 electron followed the gradient poorly.", "At Mn and Fe, a coarser mesh of k-points may change the gradient by up to a quarter, or by 0.04 × 10²¹ V/m² where it is small.", "The remaining notes are on the crystal's structure and ground state.", "The crystal's relaxation moved far from the starting structure.", "Another structure of this formula, one from OQMD in space group Pnma, lies 86 meV per atom below the crystal."]}, "run_times": {"this_property": ["r²SCAN single point with electric field gradients, 2 runs (3 atoms, spin-polarised): 50 s (10,800 k-points) and 1.9 min (25,600 k-points) on 16 vCPUs (AMD EPYC).", "r²SCAN single point (3 atoms, 5,400 k-points, spin-polarised): 91 s on 4 vCPUs (AMD EPYC).", "Together these used 50 vCPU-minutes."]}}